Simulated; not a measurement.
{"formula": "Cs3Tm11Te18", "space_group": "C2/m", "property": "effective masses", "method": {"name": "r²SCAN+rVV10 without spin–orbit coupling or phonons, as the bare bands' conductivity masses, averaged over each edge's carriers at 300 K", "program": "Our DFT code and BoltzTraP2 26.3.1", "known_error": "We have no test with 4f electrons in the core, and in our tests against HSE06 with spin–orbit coupling, r²SCAN's mean masses were 8% off for the electrons of 12 semiconductors and 13% off for the holes of nine, which were mostly too light."}, "notes": ["A carrier's mass is the harmonic mean over directions.", "The distance to the next band is the least at one k-point, among the states within 0.1 eV of the edge.", "Spin–orbit coupling on its heavy atoms can change the masses markedly.", "Real 4f levels, which are left out, can lie within the gap, and then take the place of a band edge.", "Coordinates of k are in the reciprocal axes of the conventional cell.", "The remaining notes are on the crystal's structure and ground state.", "Tm is calculated as trivalent, with its 4f electrons held in the core, so their moment and levels are left out. Its PAW file is pslibrary's, regenerated with an added f projector that was set by agreement with VASP.", "Tm's empty 4f level may really lie below the conduction band, and narrow the gap.", "Without spin–orbit coupling, a narrow gap in r²SCAN+rVV10 of a compound of Sb, Te, Hg or Tl can be too wide as well as too narrow.", "With spin–orbit coupling a gap in r²SCAN+rVV10 is usually too narrow, so it needn't be nearer the real one than the gap without.", "The ground state's values with spin–orbit coupling are our DFT code's without it, plus the changes that VASP finds in r²SCAN, since our DFT code can't add it with our PAW files that hold 4f electrons in the core."], "caution": "The crystal's structure or ground state is in some doubt; see the notes after the results.", "values": {"electron_mass_mₑ": 0.48, "electron_masses_by_direction_mₑ": {"along b": 0.19, "along a": 1.0, "normal to the ab plane": 8.3}, "electron_density_of_states_mass_mₑ": 0.76, "effective_density_of_conduction_states_at_300_K_per_cm3": 1.7e+19, "conduction_bottom_at": "zone-boundary point k = (1, 0, 0)", "distance_to_the_next_conduction_band_eV": 0.09, "hole_mass_mₑ": 0.67, "hole_masses_by_direction_mₑ": {"along b": 0.43, "at 11° from [10−1]": 0.58, "at 5° from [101]": 2.4}, "hole_density_of_states_mass_mₑ": 0.99, "effective_density_of_valence_states_at_300_K_per_cm3": 2.5e+19, "valence_top_at": "Γ", "distance_to_the_next_valence_band_eV": 0.0}, "structure": {"cell": {"a": 26.596, "b": 4.321, "c": 20.099, "beta": 100.41}, "sites": [["Cs", "2a", 0, 0, 0], ["Cs", "4i", 0.3032, 0, 0.4094], ["Tm", "2d", 0, 0.5, 0.5], ["Tm", "4i", 0.0327, 0, 0.7596], ["Tm", "4i", 0.0929, 0, 0.3732], ["Tm", "4i", 0.2034, 0, 0.0714], ["Tm", "4i", 0.338, 0, 0.1824], ["Tm", "4i", 0.3463, 0, 0.775], ["Te", "4i", 0.0755, 0, 0.2182], ["Te", "4i", 0.0807, 0, 0.5167], ["Te", "4i", 0.1336, 0, 0.7169], ["Te", "4i", 0.2088, 0, 0.9221], ["Te", "4i", 0.2324, 0, 0.2236], ["Te", "4i", 0.3274, 0, 0.6195], ["Te", "4i", 0.3721, 0, 0.9303], ["Te", "4i", 0.4385, 0, 0.1379], ["Te", "4i", 0.4946, 0, 0.6502]], "relaxed_in": "r²SCAN+rVV10", "starting_structure": "a calculated one from the Materials Project"}, "ground_state": {"method": "r²SCAN+rVV10", "program": "our DFT code", "energy_above_hull_meV_per_atom": 0, "magnetic_order_without_4f_moments": "none"}, "notes_on_the_results": {"notes": ["The remaining notes are on the crystal's structure and ground state.", "The ground state's band edges weren't searched for again with spin–orbit coupling, so its gap with that may be too wide."]}, "run_times": {"this_property": ["Our DFT code, r²SCAN+rVV10 single point with band energies, 6 runs (32 atoms, 12 k-points): from 25 s (bands at 20 k-points) to 4.2 min (bands at 320 k-points) on 16 vCPUs (AMD EPYC), summing to 16 min.", "BoltzTraP2, band interpolation and Boltzmann transport (32 atoms, 12 bands, 623 irreducible k-points): 13 s on 4 vCPUs (AMD EPYC).", "Together these used 4.2 vCPU-hours."]}}